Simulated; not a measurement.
{"formula": "RbPbZnBr5", "space_group": "C2/c", "property": "Bader charges", "method": {"name": "r²SCAN+rVV10, with Bader's analysis of the density", "program": "our DFT code", "known_error": "In our tests on over 100 crystals, our DFT code's and VASP's mean charges of an element differed by 0.01 e in the median, and by about 0.3 e at most, in perchlorates, where our DFT code's match a calculation with all the electrons."}, "notes": ["A Bader charge is not an oxidation state: in a salt it's usually smaller, and in an alloy it also counts how the atoms share the space.", "Our own script averages the atoms' charges, and gives any maximum of the density on a bond between two like atoms of a non-metal or metalloid to those atoms.", "The values leave out spin–orbit coupling.", "The remaining notes are on the crystal's structure and ground state.", "Without spin–orbit coupling, the gap in r²SCAN+rVV10 of a halide of Tl or Pb is typically about 10% too narrow.", "With spin–orbit coupling a gap in r²SCAN+rVV10 is usually too narrow, so it needn't be nearer the real one than the gap without."], "structure": {"cell": {"a": 9.516, "b": 12.851, "c": 10.247, "beta": 114.15}, "sites": [["Rb", "4e", 0, 0.3613, 0.25], ["Pb", "4a", 0, 0, 0], ["Zn", "4e", 0, 0.6864, 0.25], ["Br", "4e", 0, 0.1052, 0.25], ["Br", "8f", 0.127, 0.2122, 0.633], ["Br", "8f", 0.1734, 0.422, 0.9443]], "relaxed_in": "r²SCAN+rVV10", "starting_structure": "a calculated one from the Alexandria database"}, "values": {"mean_charges_e": {"Rb": 0.86, "Pb": 1.21, "Zn": 1.04, "Br": -0.62}, "mean_basin_volumes_Å3": {"Rb": 30.1, "Pb": 25.6, "Zn": 13.9, "Br": 42.0}}, "ground_state": {"method": "r²SCAN+rVV10", "program": "our DFT code", "energy_above_hull_meV_per_atom": 48, "magnetic_order": "none"}, "notes_on_the_results": {"notes": ["The basins leave out 2% of the cell, where the density is under 0.001 electrons per bohr³."]}, "run_times": {"this_property": ["Our DFT code, r²SCAN+rVV10 single point with Bader charges (16 atoms, 84 k-points): 13 s on 16 vCPUs (AMD EPYC)."]}}